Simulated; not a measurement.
{"formula": "Tl5Te2Cl", "space_group": "I4/mcm", "property": "electric field gradients and quadrupole couplings", "method": {"name": "r²SCAN+rVV10", "program": "dft", "known_error": "In our tests on 74 crystals, 83 quadrupole couplings of various elements lay typically 10% from the measured ones, and within 25% four times in five, though small ones can be far off."}, "notes": ["The gradients are for atoms at rest. Vzz is the tensor's principal value of largest size. A coupling is the size of eQVzz/h, for the isotope's tabulated quadrupole moment Q (Stone, IAEA, INDC(NDS)-0833, 2021). A site's number counts its element's sites in the structure's order.", "Spin–orbit coupling is left out, which can move the gradients at and beside Tl and Te. In our tests it moved some heavy elements' by next to nothing, and Bi's in Bi₂Se₃ by over half.", "We haven't compared a gradient at Tl1 and Tl2 with measurement, so the known error doesn't cover it.", "The remaining notes are on the crystal's structure and ground state.", "The ground state's two gaps alone don't show whether spin–orbit coupling has inverted the bands."], "caution": "Some of these results are doubtful; see the notes after them.", "structure": {"cell": {"a": 8.999, "c": 12.658}, "sites": [["Tl", "4c", 0, 0, 0], ["Tl", "16l", 0.1487, 0.6487, 0.1564], ["Te", "8h", 0.3448, 0.8448, 0], ["Cl", "4a", 0, 0, 0.25]], "relaxed_in": "r²SCAN+rVV10", "starting_structure": "a calculated one from the Materials Cloud three-dimensional crystals database, as copied in the data set Massive Atomic Diversity"}, "values": {"sites": {"Tl1": {"Vzz_1e21_V_per_m2": 12.9, "asymmetry": 0.0}, "Tl2": {"Vzz_1e21_V_per_m2": -15.0, "asymmetry": 0.94}, "Te": {"Vzz_1e21_V_per_m2": 4.76, "asymmetry": 0.27}, "Cl": {"Vzz_1e21_V_per_m2": 1.29, "asymmetry": 0.0, "Vzz_axis": "along c (towards a neighbouring Tl)", "isotope": "35Cl", "quadrupole_coupling_size_MHz": 2.56, "highest_NQR_line_MHz": 1.28}}}, "ground_state": {"method": "r²SCAN+rVV10", "program": "dft", "energy_above_hull_meV_per_atom": 8, "magnetic_order": "none"}, "notes_on_the_results": {"notes": ["By Löwdin's projections, Cl's p orbital along the axis of Vzz holds 1.79 electrons, and the two across it 1.84 each on average. These counts move charge from anions to cations, so they compare only between sites with like neighbours, and to about 0.03 electron. In our tests an imbalance of under 0.2 electron followed the gradient poorly.", "Where the asymmetry is near 1, Vzz's sign and axis say little.", "The remaining notes are on the crystal's structure and ground state.", "Another structure of this formula, one built by analogy with a form of Tl₅Se₂Cl, in space group P4/ncc, lies 6 meV per atom below the crystal.", "In r²SCAN+rVV10, a gap as narrow as this crystal's is often half the real one, or less."]}, "run_times": {"this_property": ["r²SCAN+rVV10 single point with electric field gradients (16 atoms, 75 k-points): 24 s on 4 vCPUs (AMD EPYC).", "r²SCAN+rVV10 single point (16 atoms, 75 k-points): 29 s on 4 vCPUs (AMD EPYC).", "Together these used 3.5 vCPU-minutes."]}}